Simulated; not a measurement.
{"formula": "Ba2SrSbN", "space_group": "P4/mmm", "property": "relaxed structure and formation energy", "method": {"name": "r²SCAN+rVV10", "program": "dft"}, "notes": ["A learned potential took the relaxation's first steps, and DFT finished it. No distortion of lower symmetry was looked for, except any that an order of spins or orbitals brings, so the crystal may be unstable against one.", "The values with spin–orbit coupling rest on a further run, with no atom moved. All the others leave it out.", "The hull is built from a list of measured and predicted phases of these elements, in the same method. Most of those were relaxed by a learned potential and then loosely by DFT, which in a few left the potential's cell as it was.", "The formation energy is relative to bcc Ba, fcc Sr (ferromagnetic in r²SCAN+rVV10, unlike the real metal; the moments lower that metal by about 8 meV per Sr atom), rhombohedral Sb and N₂ molecules.", "Our list of phases has no other structure of this formula, so none was compared."], "caution": "Some of these results are doubtful; see the notes after them.", "structure": {"cell": {"a": 5.467, "c": 5.22}, "sites": [["Ba", "2e", 0, 0.5, 0.5], ["Sr", "1a", 0, 0, 0], ["Sb", "1c", 0.5, 0.5, 0], ["N", "1b", 0, 0, 0.5]], "relaxed_in": "r²SCAN+rVV10", "before_relaxation": {"source": "a calculated one from the Alexandria database", "space_group": "P4/mmm", "cell": {"a": 5.569, "c": 5.252}, "sites": [["Ba", "2e", 0, 0.5, 0.5], ["Sr", "1a", 0, 0, 0], ["Sb", "1c", 0.5, 0.5, 0], ["N", "1b", 0, 0, 0.5]]}}, "values": {"formation_energy_eV_per_atom": -1.081, "energy_above_hull_meV_per_atom": 64, "cohesive_energy_eV_per_atom": 3.88, "band_gap_eV": 0.0, "states_at_fermi_level_per_eV_per_atom": 0.04, "unenhanced_sommerfeld_coefficient_mJ_per_K2_per_mol_of_atoms": 0.1, "density_g_per_cm3": 5.3, "volume_Å3_per_atom": 31.21, "magnetic_order": "none", "formation_energy_with_spin_orbit_eV_per_atom": -1.082, "band_gap_with_spin_orbit_eV": 0.0, "states_at_fermi_level_with_spin_orbit_per_eV_per_atom": 0.04, "dimensions_of_bonding": 3, "is_polar": false, "nearest_neighbours_Å": {"Sr–N": 2.61, "Ba–N": 2.73, "Ba–Sb": 3.78}, "neighbours": {"Ba": "2 N at 2.73 Å (180° apart), 4 Sr at 3.78 Å and 4 Sb at 3.78 Å", "Sr": "2 N at 2.61 Å (180° apart), 8 Ba at 3.78 Å and 4 Sb at 3.87 Å", "Sb": "8 Ba at 3.78 Å and 4 Sr at 3.87 Å [cuboctahedron]", "N": "2 Sr at 2.61 Å and 4 Ba at 2.73 Å [NSr₂Ba₄ octahedron]"}, "shortest_distances_of_other_pairs_Å": {"Ba–Ba": 3.87}, "lowest_mixture_of_other_formulas": [{"formula": "Ba3SbN", "space_group": "P6_3/mmc", "share_of_atoms": 0.667, "formation_energy_eV_per_atom": -1.132, "structure_is_from": "the Materials Project"}, {"formula": "Sr3SbN", "space_group": "Pm-3m", "share_of_atoms": 0.333, "formation_energy_eV_per_atom": -1.17, "structure_is_from": "the Materials Project"}], "energy_above_that_mixture_meV_per_atom": 64}, "notes_on_the_results": {"notes": ["The states at the Fermi level are averaged over about 0.1 eV. Its bands overlap so little that this average may be what gives it most of them, so they and the Sommerfeld coefficient are only rough.", "No moments survive from a start with parallel spins.", "It has no gap, as the valence and conduction bands overlap, by at least 0.03 eV.", "With spin–orbit coupling it has no gap, as the valence and conduction bands touch. Without it there is none, as they overlap by at least 0.03 eV.", "Its bands, in r²SCAN+rVV10, touch or overlap only slightly, and that functional can close a real gap."], "on_the_method": {"known_error": "On compounds with a large volume per atom in our tests, it missed measured formation enthalpies by 0.06 eV per atom and volumes by 1.7% on average. Its competing phases and elements may have used any of our builds. Put on one zero, their energies agreed within 0.13 meV per atom in nine of ten, but about one magnetic run in fifty ended in another state."}}, "run_times": {"relaxation_and_ground_state": ["The learned potential PET-MAD, first guess at the structure, which DFT may not use (5 atoms): 12 s on 4 vCPUs (Intel Xeon).", "r²SCAN+rVV10 single point, 4 runs (5 atoms): from 7 s (200 k-points, light settings) to 14 s (200 k-points, spin-polarised, light settings) on 4 vCPUs (Intel Xeon), summing to 41 s.", "r²SCAN+rVV10 relaxation (5 atoms, 250 k-points, 3 steps): 11 s on 4 vCPUs (Intel Xeon).", "r²SCAN+rVV10 single point with band energies, 2 runs (5 atoms, 288 k-points): 11 s (bands at 16 k-points) and 16 s (bands at 153 k-points) on 4 vCPUs (Intel Xeon).", "r²SCAN+rVV10 single point with band energies (5 atoms, 288 k-points, bands at 438 k-points): 10 s on 16 vCPUs (AMD EPYC).", "r²SCAN+rVV10 single point with density of states (5 atoms, 128 k-points, 1,024-point k-mesh for the density of states): 13 s on 4 vCPUs (Intel Xeon).", "r²SCAN+rVV10+SOC single point with density of states (5 atoms, 128 k-points, 1,024-point k-mesh for the density of states): 25 s on 16 vCPUs (AMD EPYC).", "r²SCAN+rVV10+SOC single point with band energies (5 atoms, 128 k-points, bands at 13 k-points): 14 s on 4 vCPUs (Intel Xeon).", "Together these used 17 vCPU-minutes."]}}